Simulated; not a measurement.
{"formula": "RbGdMnS3", "space_group": "Cmcm", "property": "effective masses", "method": {"name": "r²SCAN+rVV10 without spin–orbit coupling or phonons, as the bare bands' conductivity masses, averaged over each edge's carriers at 300 K", "program": "The DFT code and BoltzTraP2 26.3.1", "known_error": "We have no test on magnets or on bands as narrow as its holes', whose masses depend strongly on the functional, and whose real carriers often hop as small polarons."}, "notes": ["A carrier's mass is the harmonic mean over directions.", "The distance to the next band is the least at one k-point, among the states within 0.1 eV of the edge.", "The masses are averaged over magnetic domains.", "Spin–orbit coupling on its heavy atoms can change the masses markedly.", "The moments are held in their order, which a real crystal may have lost at 300 K. Another order, even of nearly the same energy, can halve or double a heavy mass.", "The remaining notes are on the crystal's structure and ground state.", "Without a U, the gap in r²SCAN+rVV10 of a compound with moments on an open d shell can be several times too narrow.", "r²SCAN+rVV10 can choose the wrong magnetic order, or give one to a crystal that really has none."], "values": {"electron_mass_mₑ": 3.0, "electron_masses_by_direction_mₑ": {"along c": 1.8, "along a": 2.5, "along b": 20}, "electron_density_of_states_mass_mₑ": 3.4, "effective_density_of_conduction_states_at_300_K_per_cm3": 1.5e+20, "distance_to_the_next_conduction_band_of_its_spin_eV": 0.07, "hole_mass_mₑ": 3.7, "hole_masses_by_direction_mₑ": {"along b": 3.0, "along a": 3.9, "along c": 4.8}, "hole_density_of_states_mass_mₑ": 4.7, "effective_density_of_valence_states_at_300_K_per_cm3": 2.6e+20, "distance_to_the_next_valence_band_of_its_spin_eV": 0.0}, "structure": {"cell": {"a": 4.051, "b": 14.451, "c": 10.717}, "sites": [["Rb", "4c", 0, 0.2607, 0.25], ["Gd", "4a", 0, 0, 0], ["Mn", "4c", 0, 0.5392, 0.25], ["S", "4c", 0, 0.9458, 0.25], ["S", "8f", 0, 0.3774, 0.5621]], "relaxed_in": "r²SCAN+rVV10", "starting_structure": "a calculated one from the Open Quantum Materials Database"}, "ground_state": {"method": "r²SCAN+rVV10", "program": "dft", "energy_above_hull_meV_per_atom": 12, "magnetic_order": "antiferromagnetic"}, "notes_on_the_results": {"notes": ["The magnetic cell is twice as large as the crystal's primitive cell. That folds the bands, so the next band can be the same one, brought from another wavevector."]}, "run_times": {"this_property": ["r²SCAN+rVV10 single point with band energies, 7 runs (24 atoms, 72 k-points, spin-polarised): from 23 s (bands at 2 k-points) to 5.8 min (bands at 320 k-points) on 16 vCPUs, summing to 20 min.", "BoltzTraP2, band interpolation and Boltzmann transport (24 atoms, 20 bands, 723 irreducible k-points): 22 s on 4 vCPUs (AMD EPYC).", "Together these used 5.3 vCPU-hours."]}}